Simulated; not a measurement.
{"formula": "FeCo3", "space_group": "Fm-3m", "property": "dilute substitutional solute", "of": {"solute": "Si"}, "method": {"name": "r²SCAN supercell, relaxed in a fixed cell and corrected for its strain", "program": "dft", "known_error": "In pure non-magnetic metals, plain r²SCAN missed 22 measured heats of solution by 0.13 eV on average and up to 0.5, 32 changes of volume by 0.6 Å³ and up to 3.8, with transition metals' the worst, and 18 bindings with a vacancy by 0.07 eV and up to 0.2, and all three heats at saturation were 0.3 to 0.7 eV too high; no compound was checked; no magnet was checked in this functional."}, "notes": ["One atom of Si took the place of one of Co or Fe in a ferromagnetic supercell of 64 atoms that repeats every 9.8 Å, and the atoms were relaxed in the fixed cell. Each of three unlike sites was calculated.", "No site between the atoms was calculated. Each relaxation kept its starting symmetry, so a lower form with less would have been missed. Zero-point motion and the entropy of vibrations are left out.", "An element's sites are numbered in the order in which the structure lists them.", "The remaining notes are on the crystal's structure and ground state.", "r²SCAN puts the magnetic metals Cr, Fe and Co too low in energy beside many of their compounds, so one that has been made can seem unstable, most of all where that element is among its competing phases.", "r²SCAN can give a metal moments that are too large, or that the real one lacks, and can choose the wrong order."], "values": {"replaces": "Co", "site": ["Co", "4b", 0.5, 0.5, 0.5], "heat_of_solution_from_its_element_eV": -1.12, "chemical_potential_of_the_replaced_atom_for_that_heat_from_its_element_eV": 0.0, "heat_of_solution_at_saturation_eV": 0.1, "change_of_volume_Å3_per_solute_atom": -0.8}, "structure": {"cell": {"a": 5.634}, "sites": [["Fe", "4a", 0, 0, 0], ["Co", "4b", 0.5, 0.5, 0.5], ["Co", "8c", 0.25, 0.25, 0.25]], "relaxed_in": "r²SCAN", "starting_structure": "an ordered model of a disordered alloy, made by putting other elements into a structure from the Materials Project or the Crystallography Open Database and relaxing it with the learned potential PET-OMat"}, "ground_state": {"method": "r²SCAN", "program": "dft", "energy_above_hull_meV_per_atom": 29, "magnetic_order": "ferromagnetic"}, "notes_on_the_results": {"notes": ["Its heat of solution on Co1 is −1.12 eV, counted from Si (space group Fd-3m), so dissolving it gives off heat. That is for the growth of the host that favours the solute most, with a chemical potential, counted from the element at 0 K, of 0.00 eV for Co, in equilibrium with solid Fe₃Co₄ from Alexandria. It would be −0.79 eV on Fe and −0.37 eV on Co2, in the growth that favours each. At saturation the heat on Co1 is 0.10 eV, with chemical potentials, counted from the elements at 0 K, of −1.22 eV for Si and 0.00 eV for Co, in equilibrium with solid Co₂FeSi from the Materials Project. The higher that is, the less dissolves. The host lies 29 meV per atom above its competing phases, which set the chemical potentials. Its own atoms' are on average that much higher, and one element's may be several times that, which would shift the heats.", "Relaxing moves the nearest atoms: 8 Co by 0.01 Å inwards on average; 6 Fe by under 0.01 Å on average. By the cell's stress and the host's bulk modulus, each atom of Si would shrink the crystal by 0.8 Å³, or 7% of a mean atom's volume. The Si has next to no moment. It changes the crystal's net moment by −2.72 μB."]}, "run_times": {"this_property": ["Choice of a supercell: 4 s on 16 vCPUs (Intel Xeon).", "r²SCAN single point, 3 runs (4 atoms, 3,456 k-points, spin-polarised): 10 s each on 4 vCPUs (AMD EPYC), summing to 30 s.", "r²SCAN single point, 3 runs (64 atoms, 6×6×6 k-mesh, spin-polarised): 1.9 to 3.3 min each on 16 vCPUs (AMD EPYC), summing to 7.6 min.", "r²SCAN relaxation in a fixed cell, 6 runs (64 atoms, 3×3×3 k-mesh, spin-polarised): from 38 s (4 steps) to 88 s (5 steps) on 16 vCPUs (AMD EPYC), summing to 5.5 min.", "Together these used 3.5 vCPU-hours.", "Its runs, timed or not, include those on the perfect crystal, but not any shared ones behind its elements' energies and its competing phases."]}}